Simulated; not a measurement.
{"formula": "BiInS", "space_group": "C2/m", "property": "surface energy and band edges", "of": {"face": "(1 0 0)", "termination": "S, with Bi at 0.43 Å beneath it as cut"}, "method": {"name": "r²SCAN+rVV10 on a slab, with HSE06 for the band edges that are marked so", "program": "dft", "known_error": "In our tests on ten faces, ionisation energies were on average 0.4 eV off in HSE06 and 0.8 in r²SCAN, and up to 1.1 and 1.7 too low (MgO), and seven faces' affinities 0.3 and 0.4 eV off on average, and up to 0.9 and 1.2; the surface energy is untested."}, "notes": ["Layers, chains or molecules can stay where the learned potential left them, with forces under the limit, so the outer atoms' moves are unsure.", "The cut breaks no bond between nearest neighbours.", "The slab is bare and stoichiometric. A learned potential (PET-OMat) chose its cut and starting positions, from which r²SCAN+rVV10 relaxed it, with its middle held. A reconstruction may have been missed.", "The remaining notes are on the crystal's structure and ground state.", "The ground state's two gaps alone don't show whether spin–orbit coupling has inverted the bands.", "Without spin–orbit coupling, the gap in r²SCAN+rVV10 of a compound of Pb, Bi or Po can be far wider than the real one, as it is in PbTe and Bi₂Te₃.", "With spin–orbit coupling a gap in r²SCAN+rVV10 is usually too narrow, unless the bands are inverted, so it needn't be nearer the real one than the gap without."], "caution": "Some of these results are doubtful; see the notes after them.", "structure": {"cell": {"a": 12.484, "b": 4.084, "c": 7.803, "beta": 115.59}, "sites": [["Bi", "4i", 0.1512, 0, 0.4435], ["In", "4i", 0.1706, 0, 0.0924], ["S", "4i", 0.3873, 0, 0.1292]], "relaxed_in": "r²SCAN+rVV10", "starting_structure": "a calculated one from the Alexandria database", "slab": {"atoms": 24, "thickness_A": 22.5, "surface_cell": {"a": 4.08, "b": 7.8, "gamma": 90.0}}}, "values": {"surface_energy_J_per_m2": 0.18, "cleavage_energy_meV_per_A2": 21.9, "ionisation_energy_eV": 4.87, "electron_affinity_eV": 4.14, "ionisation_energy_hse06_eV": 4.95, "electron_affinity_hse06_eV": 3.99, "gap_at_face_eV": 0.74, "tensile_surface_stress_averaged_over_directions_N_per_m": 0.1, "outer_atoms_move_out_from_slab_middle_A": {"S": 0.0}}, "ground_state": {"method": "r²SCAN+rVV10", "program": "dft", "energy_above_hull_meV_per_atom": 50, "magnetic_order": "none"}, "notes_on_the_results": {"notes": ["The values leave out spin–orbit coupling, which takes the crystal's gap from 0.74 to 0.28 eV, and can move both band edges. If it inverts the bands, the real face may have states that cross the gap.", "The remaining notes are on the crystal's structure and ground state.", "The crystal lies 50 meV per atom above another structure of this formula, one built by analogy with a form of BiInTe, in space group Pnma."]}, "run_times": {"this_property": ["The learned potential PET-OMat, first guess at the structure, which DFT may not use (6 atoms): 7 s on 4 vCPUs (Intel Xeon).", "The learned potential PET-OMat, screening and relaxations of candidate slabs, 2 runs (at most 128 atoms): 52 s (1 face) and 6.9 min (14 faces) on 16 vCPUs.", "r²SCAN+rVV10 relaxation in a fixed cell, 4 runs (cell with vacuum): from 9 s (18 atoms, 18 k-points, 4 steps) to 60 s (42 atoms, 12 k-points, 5 steps) on 16 vCPUs (AMD EPYC), summing to 2.1 min.", "r²SCAN+rVV10 single point, 4 runs: from 7 s (6 atoms, 154 k-points) to 24 s (18 atoms, 12 k-points, cell with vacuum) on 4 vCPUs, summing to 75 s.", "r²SCAN+rVV10 single point, 4 runs (cell with vacuum): from 16 s (30 atoms, 8 k-points) to 34 s (42 atoms, 14 k-points) on 16 vCPUs (AMD EPYC), summing to 97 s.", "r²SCAN+rVV10 single point with band energies, 2 runs (cell with vacuum): 31 s (24 atoms, 28 k-points, bands at 26 k-points) and 72 s (42 atoms, 14 k-points, bands at 24 k-points) on 16 vCPUs (AMD EPYC).", "r²SCAN+rVV10 single point with band energies, 2 runs (6 atoms, 108 k-points, bands at 1 k-point): 10 s each on 4 vCPUs (AMD EPYC).", "HSE06 single point with band energies (6 atoms, 108 k-points, bands at 4 k-points): 22 s on 16 vCPUs (AMD EPYC).", "HSE06 single point, 2 runs (cell with vacuum): 5.7 min (18 atoms, 12 k-points) and 28 min (30 atoms, 8 k-points) on 16 vCPUs (AMD EPYC).", "Together these used 13 vCPU-hours.", "These runs were for 2 cuts of its faces together."]}}